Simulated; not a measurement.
{"material": "amorphous Dy₀.₇Hf₀.₃O₁.₆₅ on GaN", "family": "amorphous insulators on GaN and silicon carbide", "design": {"channel": "GaN", "host": "Dy", "guest": "Hf", "share": 0.3, "nitrogen": 0}, "what": "one periodic stack of amorphous Dy₀.₇Hf₀.₃O₁.₆₅ and GaN(0001), with two interfaces", "formula": "Dy28Ga120Hf12H18N120O75", "method": "Quenched from the melt with the learned potential PET-MAD, and partly relaxed in r²SCAN (our DFT code) with the channel's inner planes held. The barriers use this stack's line-up, HSE06 edges for the channel, and dielectric-dependent PBE0 edges for the vibrating glass. The channel is two mirrored halves, whose backs are capped with hydrogen and face each other across a gap.", "check_against_measurements": {"summary": "Barriers for holes were compared with 18 photoemission values from three groups, mostly of simple oxides on GaN. A change of insulator within one group's values was 0.63 eV off, against 1.03 eV for predicting no change, but among the metal oxides alone it was hardly better than predicting no change. Barriers for electrons failed the same check (1.6 eV off, no better than no change), and oxynitrides, the interface's own dipole and the other properties are unchecked.", "properties": {"barrier for holes": {"bar": "missed, with an error in a change of 0.63 eV, where 0.5 was allowed and predicting no change gives 1.03", "least_change_taken_as_resolved": "0.65 eV"}}, "failed": {"barrier for electrons": "an error in a change of 1.63 eV, against a bar of 0.50 and 1.60 for predicting no change"}}, "known_limit": "Against 12 measured cases on GaN and SiC, ten of this method's conduction edges were within about 0.8 eV, as often high as low. MgO's was about 3 eV too low, and that of an oxide of Al and Ti 1.5 eV too high. So a change in the barrier for electrons between insulators was no better than predicting none. Where our DFT code holds a lanthanide's 4f shell in the core, it uses pslibrary's PAW files with an added f projector. That projector was set by agreement with VASP, so a repeat in VASP isn't wholly independent.", "caveats": ["The learned potential treated Dy as Y. DFT has Dy with its 4f shell in the core, so the edges leave out any 4f levels.", "By our own rule, a cell is partly crystallised if its cations' strongest Bragg peak is over half a perfect crystal's. Glassy ones have 0.15 to 0.4 of it, and some lie between.", "The hybrid's gaps of these glasses can miss those of real films by about 2 eV either way. Silica's is 9.9 eV against a measured 8.9 (Afanas'ev and Stesmans, 2000), and MgO's barriers on GaN are 2.3 eV for holes and 0.1 for electrons, against a measured 1.2 and 2.8 (Supardan and colleagues, 2019)."], "quench_ps": 13.8, "partly_crystallised": false, "strongest_bragg_peak_of_the_cations": 0.268, "barriers_ev": {"electrons": 1.408, "holes": 1.308}, "r2scan_gap_at_one_k_point_ev": 2.363, "largest_force_left_ev_angstrom": 0.066, "structure_from_learned_potential": {"lattice_angstrom": [[9.567, 5.524, 0.0], [-9.567, 5.524, 0.0], [0.0, 0.0, 45.718]], "sites_fractional": [["Ga", 0.9965, 0.5038, 0.6109], ["Ga", 0.1672, 0.8345, 0.6142], ["Ga", 0.9963, 0.9987, 0.6141], ["Ga", 0.1684, 0.3312, 0.6102], ["Ga", 0.3238, 0.6566, 0.6133], ["Ga", 0.3295, 0.1639, 0.6139], ["Ga", 0.4981, 0.4977, 0.6144], ["Ga", 0.6618, 0.83, 0.6137], ["Ga", 0.5065, 0.0009, 0.6156], ["Ga", 0.664, 0.3318, 0.6138], ["Ga", 0.8308, 0.6654, 0.6147], ["Ga", 0.839, 0.1767, 0.6132], ["N", 0.1643, 0.669, 0.5986], ["N", 0.3375, 0.0009, 0.6009], ["N", 0.1633, 0.1606, 0.5987], ["N", 0.3359, 0.4985, 0.5988], ["N", 0.4945, 0.8281, 0.6004], ["N", 0.4966, 0.3311, 0.6], ["N", 0.6652, 0.6653, 0.6003], ["N", 0.8298, 0.0003, 0.6007], ["N", 0.667, 0.1678, 0.5998], ["N", 0.8268, 0.4998, 0.599], ["N", 0.9975, 0.8319, 0.6007], ["N", 0.0046, 0.3397, 0.5982], ["Ga", 0.1668, 0.6675, 0.5565], ["Ga", 0.3344, 0.0002, 0.5577], ["Ga", 0.1664, 0.1652, 0.5564], ["Ga", 0.3347, 0.5006, 0.5564], ["Ga", 0.4992, 0.833, 0.5574], ["Ga", 0.4995, 0.3331, 0.5572], ["Ga", 0.6666, 0.6663, 0.5573], ["Ga", 0.8329, 0.9999, 0.5574], ["Ga", 0.6663, 0.1666, 0.5571], ["Ga", 0.8319, 0.5001, 0.5566], ["Ga", 0.9997, 0.8329, 0.5574], ["Ga", 0.0003, 0.3341, 0.556], ["N", 0.0, 0.5, 0.5429], ["N", 0.1667, 0.8333, 0.5429], ["N", 0.0, 0.0, 0.5429], ["N", 0.1667, 0.3333, 0.5429], ["N", 0.3333, 0.6667, 0.5429], ["N", 0.3333, 0.1667, 0.5429], ["N", 0.5, 0.5, 0.5429], ["N", 0.6667, 0.8333, 0.5429], ["N", 0.5, 0.0, 0.5429], ["N", 0.6667, 0.3333, 0.5429], ["N", 0.8333, 0.6667, 0.5429], ["N", 0.8333, 0.1667, 0.5429], ["Ga", 0.0, 0.5, 0.5001], ["Ga", 0.1667, 0.8333, 0.5001], ["Ga", 0.0, 0.0, 0.5001], ["Ga", 0.1667, 0.3333, 0.5001], ["Ga", 0.3333, 0.6667, 0.5001], ["Ga", 0.3333, 0.1667, 0.5001], ["Ga", 0.5, 0.5, 0.5001], ["Ga", 0.6667, 0.8333, 0.5001], ["Ga", 0.5, 0.0, 0.5001], ["Ga", 0.6667, 0.3333, 0.5001], ["Ga", 0.8333, 0.6667, 0.5001], ["Ga", 0.8333, 0.1667, 0.5001], ["N", 0.1667, 0.6667, 0.4861], ["N", 0.3333, 1.0, 0.4861], ["N", 0.1667, 0.1667, 0.4861], ["N", 0.3333, 0.5, 0.4861], ["N", 0.5, 0.8333, 0.4861], ["N", 0.5, 0.3333, 0.4861], ["N", 0.6667, 0.6667, 0.4861], ["N", 0.8333, 1.0, 0.4861], ["N", 0.6667, 0.1667, 0.4861], ["N", 0.8333, 0.5, 0.4861], ["N", 0.0, 0.8333, 0.4861], ["N", 1.0, 0.3333, 0.4861], ["Ga", 0.1667, 0.6667, 0.4433], ["Ga", 0.3333, 1.0, 0.4433], ["Ga", 0.1667, 0.1667, 0.4433], ["Ga", 0.3333, 0.5, 0.4433], ["Ga", 0.5, 0.8333, 0.4433], ["Ga", 0.5, 0.3333, 0.4433], ["Ga", 0.6667, 0.6667, 0.4433], ["Ga", 0.8333, 1.0, 0.4433], ["Ga", 0.6667, 0.1667, 0.4433], ["Ga", 0.8333, 0.5, 0.4433], ["Ga", 0.0, 0.8333, 0.4433], ["Ga", 1.0, 0.3333, 0.4433], ["N", 0.0, 0.5, 0.4293], ["N", 0.1667, 0.8333, 0.4293], ["N", 0.0, 0.0, 0.4293], ["N", 0.1667, 0.3333, 0.4293], ["N", 0.3333, 0.6667, 0.4293], ["N", 0.3333, 0.1667, 0.4293], ["N", 0.5, 0.5, 0.4293], ["N", 0.6667, 0.8333, 0.4293], ["N", 0.5, 0.0, 0.4293], ["N", 0.6667, 0.3333, 0.4293], ["N", 0.8333, 0.6667, 0.4293], ["N", 0.8333, 0.1667, 0.4293], ["Ga", 0.0, 0.5, 0.3865], ["Ga", 0.1667, 0.8333, 0.3865], ["Ga", 0.0, 0.0, 0.3865], ["Ga", 0.1667, 0.3333, 0.3865], ["Ga", 0.3333, 0.6667, 0.3865], ["Ga", 0.3333, 0.1667, 0.3865], ["Ga", 0.5, 0.5, 0.3865], ["Ga", 0.6667, 0.8333, 0.3865], ["Ga", 0.5, 0.0, 0.3865], ["Ga", 0.6667, 0.3333, 0.3865], ["Ga", 0.8333, 0.6667, 0.3865], ["Ga", 0.8333, 0.1667, 0.3865], ["N", 0.1667, 0.6667, 0.3725], ["N", 0.3333, 1.0, 0.3725], ["N", 0.1667, 0.1667, 0.3725], ["N", 0.3333, 0.5, 0.3725], ["N", 0.5, 0.8333, 0.3725], ["N", 0.5, 0.3333, 0.3725], ["N", 0.6667, 0.6667, 0.3725], ["N", 0.8333, 1.0, 0.3725], ["N", 0.6667, 0.1667, 0.3725], ["N", 0.8333, 0.5, 0.3725], ["N", 0.0, 0.8333, 0.3725], ["N", 1.0, 0.3333, 0.3725], ["H", 0.3333, 1.0, 0.3502], ["H", 0.1667, 0.1667, 0.3502], ["H", 0.3333, 0.5, 0.3502], ["H", 0.5, 0.8333, 0.3502], ["H", 0.6667, 0.6667, 0.3502], ["H", 0.6667, 0.1667, 0.3502], ["H", 0.8333, 0.5, 0.3502], ["H", 0.0, 0.8333, 0.3502], ["H", 1.0, 0.3333, 0.3502], ["Ga", 0.0013, 0.499, 0.9989], ["Ga", 0.1664, 0.8271, 0.9993], ["Ga", 0.0088, 0.0059, 0.9977], ["Ga", 0.1733, 0.3361, 1.0], ["Ga", 0.3364, 0.6675, 0.0017], ["Ga", 0.3367, 0.1698, 0.0004], ["Ga", 0.5096, 0.4999, 0.0019], ["Ga", 0.673, 0.8346, 0.0013], ["Ga", 0.5032, 0.0053, 0.9995], ["Ga", 0.6732, 0.3369, 0.9999], ["Ga", 0.8399, 0.6732, 0.0012], ["Ga", 0.8386, 0.1656, 0.9986], ["N", 0.1677, 0.6632, 0.0143], ["N", 0.3333, 0.9988, 0.013], ["N", 0.1717, 0.1697, 0.0141], ["N", 0.3411, 0.5028, 0.0142], ["N", 0.5037, 0.8371, 0.0135], ["N", 0.5055, 0.3311, 0.0149], ["N", 0.6714, 0.6684, 0.0152], ["N", 0.8402, 0.0018, 0.0138], ["N", 0.6724, 0.1694, 0.0131], ["N", 0.8377, 0.5029, 0.0137], ["N", 0.0081, 0.8398, 0.0139], ["N", 0.0035, 0.3344, 0.0131], ["Ga", 0.1662, 0.6661, 0.0569], ["Ga", 0.333, 0.9995, 0.0562], ["Ga", 0.1668, 0.1666, 0.0566], ["Ga", 0.334, 0.4999, 0.0569], ["Ga", 0.5008, 0.8344, 0.0567], ["Ga", 0.5007, 0.3325, 0.0572], ["Ga", 0.6673, 0.667, 0.0574], ["Ga", 0.8351, 0.0009, 0.0564], ["Ga", 0.6679, 0.1673, 0.0563], ["Ga", 0.8342, 0.5005, 0.0566], ["Ga", 0.0017, 0.8353, 0.0565], ["Ga", 0.0002, 0.3335, 0.0561], ["N", 0.0, 0.5, 0.0708], ["N", 0.1667, 0.8333, 0.0708], ["N", 0.0, 0.0, 0.0708], ["N", 0.1667, 0.3333, 0.0708], ["N", 0.3333, 0.6667, 0.0708], ["N", 0.3333, 0.1667, 0.0708], ["N", 0.5, 0.5, 0.0708], ["N", 0.6667, 0.8333, 0.0708], ["N", 0.5, 0.0, 0.0708], ["N", 0.6667, 0.3333, 0.0708], ["N", 0.8333, 0.6667, 0.0708], ["N", 0.8333, 0.1667, 0.0708], ["Ga", 0.0, 0.5, 0.1136], ["Ga", 0.1667, 0.8333, 0.1136], ["Ga", 0.0, 0.0, 0.1136], ["Ga", 0.1667, 0.3333, 0.1136], ["Ga", 0.3333, 0.6667, 0.1136], ["Ga", 0.3333, 0.1667, 0.1136], ["Ga", 0.5, 0.5, 0.1136], ["Ga", 0.6667, 0.8333, 0.1136], ["Ga", 0.5, 0.0, 0.1136], ["Ga", 0.6667, 0.3333, 0.1136], ["Ga", 0.8333, 0.6667, 0.1136], ["Ga", 0.8333, 0.1667, 0.1136], ["N", 0.1667, 0.6667, 0.1276], ["N", 0.3333, 1.0, 0.1276], ["N", 0.1667, 0.1667, 0.1276], ["N", 0.3333, 0.5, 0.1276], ["N", 0.5, 0.8333, 0.1276], ["N", 0.5, 0.3333, 0.1276], ["N", 0.6667, 0.6667, 0.1276], ["N", 0.8333, 1.0, 0.1276], ["N", 0.6667, 0.1667, 0.1276], ["N", 0.8333, 0.5, 0.1276], ["N", 0.0, 0.8333, 0.1276], ["N", 1.0, 0.3333, 0.1276], ["Ga", 0.1667, 0.6667, 0.1704], ["Ga", 0.3333, 1.0, 0.1704], ["Ga", 0.1667, 0.1667, 0.1704], ["Ga", 0.3333, 0.5, 0.1704], ["Ga", 0.5, 0.8333, 0.1704], ["Ga", 0.5, 0.3333, 0.1704], ["Ga", 0.6667, 0.6667, 0.1704], ["Ga", 0.8333, 1.0, 0.1704], ["Ga", 0.6667, 0.1667, 0.1704], ["Ga", 0.8333, 0.5, 0.1704], ["Ga", 0.0, 0.8333, 0.1704], ["Ga", 1.0, 0.3333, 0.1704], ["N", 0.0, 0.5, 0.1844], ["N", 0.1667, 0.8333, 0.1844], ["N", 0.0, 0.0, 0.1844], ["N", 0.1667, 0.3333, 0.1844], ["N", 0.3333, 0.6667, 0.1844], ["N", 0.3333, 0.1667, 0.1844], ["N", 0.5, 0.5, 0.1844], ["N", 0.6667, 0.8333, 0.1844], ["N", 0.5, 0.0, 0.1844], ["N", 0.6667, 0.3333, 0.1844], ["N", 0.8333, 0.6667, 0.1844], ["N", 0.8333, 0.1667, 0.1844], ["Ga", 0.0, 0.5, 0.2272], ["Ga", 0.1667, 0.8333, 0.2272], ["Ga", 0.0, 0.0, 0.2272], ["Ga", 0.1667, 0.3333, 0.2272], ["Ga", 0.3333, 0.6667, 0.2272], ["Ga", 0.3333, 0.1667, 0.2272], ["Ga", 0.5, 0.5, 0.2272], ["Ga", 0.6667, 0.8333, 0.2272], ["Ga", 0.5, 0.0, 0.2272], ["Ga", 0.6667, 0.3333, 0.2272], ["Ga", 0.8333, 0.6667, 0.2272], ["Ga", 0.8333, 0.1667, 0.2272], ["N", 0.1667, 0.6667, 0.2412], ["N", 0.3333, 1.0, 0.2412], ["N", 0.1667, 0.1667, 0.2412], ["N", 0.3333, 0.5, 0.2412], ["N", 0.5, 0.8333, 0.2412], ["N", 0.5, 0.3333, 0.2412], ["N", 0.6667, 0.6667, 0.2412], ["N", 0.8333, 1.0, 0.2412], ["N", 0.6667, 0.1667, 0.2412], ["N", 0.8333, 0.5, 0.2412], ["N", 0.0, 0.8333, 0.2412], ["N", 1.0, 0.3333, 0.2412], ["H", 0.3333, 1.0, 0.2635], ["H", 0.1667, 0.1667, 0.2635], ["H", 0.3333, 0.5, 0.2635], ["H", 0.5, 0.8333, 0.2635], ["H", 0.6667, 0.6667, 0.2635], ["H", 0.6667, 0.1667, 0.2635], ["H", 0.8333, 0.5, 0.2635], ["H", 0.0, 0.8333, 0.2635], ["H", 1.0, 0.3333, 0.2635], ["O", 0.48, 0.3798, 0.8478], ["Dy", 0.6995, 0.1849, 0.9287], ["Hf", 0.0806, 0.0327, 0.8677], ["O", 0.2124, 0.5187, 0.7112], ["Dy", 0.8447, 0.5534, 0.9304], ["O", 0.1718, 0.7988, 0.9589], ["O", 0.5212, 0.4781, 0.9621], ["Dy", 0.0201, 0.0738, 0.7961], ["O", 0.2784, 0.6207, 0.6522], ["O", 0.5405, 0.6824, 0.8441], ["O", 0.033, 0.6175, 0.8978], ["O", 0.5335, 0.6426, 0.7183], ["Dy", 0.7347, 0.7295, 0.7517], ["O", 0.5031, 0.0151, 0.9586], ["Hf", 0.1842, 0.7855, 0.8699], ["O", 0.8862, 0.8515, 0.7876], ["O", 0.7871, 0.5784, 0.7699], ["Dy", 0.8249, 0.1022, 0.8676], ["O", 0.8867, 0.2671, 0.9023], ["O", 0.9682, 0.5038, 0.6508], ["O", 0.9343, 0.508, 0.8224], ["O", 0.6712, 0.8274, 0.9611], ["Dy", 0.4016, 0.6834, 0.8049], ["Hf", 0.7297, 0.8092, 0.8223], ["O", 0.3168, 0.8293, 0.7196], ["O", 0.8936, 0.1758, 0.7903], ["Hf", 0.6543, 0.6671, 0.681], ["Dy", 0.4844, 0.003, 0.7426], ["O", 0.5317, 0.9859, 0.6556], ["O", 0.4745, 0.1498, 0.9109], ["O", 0.6973, 0.3921, 0.8977], ["Dy", 0.2342, 0.425, 0.8648], ["O", 0.1104, 0.7439, 0.7821], ["O", 0.3143, 0.8072, 0.9085], ["O", 0.1687, 0.2206, 0.884], ["O", 0.8232, 0.6637, 0.6568], ["Hf", 0.3522, 0.4952, 0.7337], ["O", 0.3173, 0.3238, 0.7043], ["O", 0.1935, 0.1079, 0.8265], ["O", 0.6603, 0.4919, 0.7023], ["O", 0.177, 0.8433, 0.6545], ["Dy", 0.0308, 0.2139, 0.9295], ["O", 0.8423, 0.1623, 0.9583], ["O", 0.1911, 0.348, 0.9603], ["O", 0.0813, 0.8156, 0.8373], ["O", 0.1487, 0.0371, 0.7096], ["O", 0.3202, 0.0499, 0.7641], ["Dy", 0.8645, 0.2245, 0.7409], ["Dy", 0.4869, 0.8262, 0.8696], ["O", 0.0019, 0.0007, 0.6552], ["Dy", 0.0169, 0.836, 0.685], ["O", 0.2694, 0.4396, 0.8167], ["Dy", 0.6435, 0.1108, 0.8074], ["Dy", 0.0499, 0.4044, 0.8026], ["O", 0.3352, 0.6658, 0.9598], ["O", 0.6587, 0.9489, 0.8361], ["O", 0.1537, 0.9349, 0.8931], ["Hf", 0.8304, 0.4891, 0.6809], ["Dy", 0.3389, 0.8131, 0.6741], ["O", 0.4445, 0.4068, 0.9055], ["Dy", 0.283, 0.9497, 0.8074], ["Dy", 0.8892, 0.4187, 0.8678], ["O", 0.4787, 0.2035, 0.7156], ["Dy", 0.0801, 0.4179, 0.6739], ["O", 0.6383, 0.9938, 0.9005], ["Dy", 0.6619, 0.3798, 0.7453], ["Dy", 0.7429, 0.0286, 0.6773], ["O", 0.7929, 0.6835, 0.9034], ["Dy", 0.3767, 0.3088, 0.8066], ["Hf", 0.1653, 0.6292, 0.9328], ["O", 0.6786, 0.0257, 0.7213], ["O", 0.6077, 0.7442, 0.7862], ["Hf", 0.2937, 0.174, 0.7385], ["O", 0.8631, 0.2093, 0.6521], ["O", 0.9915, 0.4324, 0.7595], ["O", 0.3501, 0.1778, 0.9593], ["O", 0.0204, 0.0243, 0.9573], ["O", 0.505, 0.6888, 0.904], ["O", 0.1711, 0.3184, 0.6501], ["Dy", 0.6133, 0.5694, 0.8752], ["O", 0.9987, 0.5093, 0.9577], ["O", 0.6611, 0.8171, 0.6551], ["Hf", 0.4859, 0.3166, 0.6786], ["O", 0.6672, 0.2025, 0.7636], ["O", 0.7779, 0.666, 0.835], ["O", 0.9135, 0.9876, 0.8398], ["O", 0.7116, 0.2209, 0.8504], ["O", 0.2686, 0.6718, 0.8494], ["Hf", 0.9297, 0.6705, 0.805], ["Dy", 0.135, 0.6399, 0.7415], ["O", 0.0157, 0.3286, 0.8495], ["O", 0.9974, 0.2046, 0.7012], ["O", 0.454, 0.3832, 0.7579], ["O", 0.8153, 0.8032, 0.707], ["O", 0.6834, 0.3485, 0.9578], ["O", 0.8132, 0.3516, 0.7101], ["O", 0.3234, 0.179, 0.6549], ["O", 0.2957, 0.5825, 0.7654], ["O", 0.9269, 0.015, 0.8978], ["O", 0.9914, 0.6435, 0.705], ["Dy", 0.3758, 0.5107, 0.936], ["O", 0.6525, 0.3394, 0.6548], ["Hf", 0.1341, 0.1685, 0.6794], ["Dy", 0.2867, 0.9857, 0.9332], ["Dy", 0.5113, 0.2079, 0.863], ["O", 0.8548, 0.6974, 0.9619], ["O", 0.4768, 0.1681, 0.8146], ["O", 0.1799, 0.2192, 0.7659], ["Hf", 0.5088, 0.3209, 0.9349], ["Dy", 0.8425, 0.8518, 0.9335], ["O", 0.1921, 0.4853, 0.91], ["Dy", 0.5191, 0.8482, 0.9372], ["O", 0.5116, 0.4968, 0.6557], ["O", 0.4519, 0.9088, 0.7894], ["O", 0.3703, 0.9505, 0.8549]]}, "structure_after_r2scan": {"lattice_angstrom": [[9.567, 5.524, 0.0], [-9.567, 5.524, 0.0], [0.0, 0.0, 45.718]], "sites_fractional": [["Ga", 0.9946, 0.5028, 0.6113], ["Ga", 0.1649, 0.8335, 0.6145], ["Ga", 0.9952, 0.9984, 0.6144], ["Ga", 0.1665, 0.3311, 0.6107], ["Ga", 0.3219, 0.6559, 0.6136], ["Ga", 0.328, 0.1642, 0.6143], ["Ga", 0.4969, 0.4978, 0.6146], ["Ga", 0.6604, 0.8297, 0.614], ["Ga", 0.5027, 0.9992, 0.6156], ["Ga", 0.6619, 0.3312, 0.6141], ["Ga", 0.8293, 0.6655, 0.615], ["Ga", 0.8374, 0.1757, 0.6135], ["N", 0.1622, 0.6682, 0.5987], ["N", 0.3349, 0.0005, 0.6011], ["N", 0.162, 0.1607, 0.599], ["N", 0.3342, 0.4979, 0.599], ["N", 0.493, 0.8275, 0.6005], ["N", 0.4952, 0.3311, 0.6002], ["N", 0.664, 0.6652, 0.6005], ["N", 0.8287, 0.9997, 0.6008], ["N", 0.6648, 0.1668, 0.6001], ["N", 0.8251, 0.4994, 0.5993], ["N", 0.9962, 0.8316, 0.6008], ["N", 0.0027, 0.3391, 0.5984], ["Ga", 0.1665, 0.6674, 0.5566], ["Ga", 0.3341, 0.0002, 0.5578], ["Ga", 0.1662, 0.1652, 0.5566], ["Ga", 0.3344, 0.5004, 0.5566], ["Ga", 0.499, 0.8327, 0.5576], ["Ga", 0.4993, 0.3331, 0.5574], ["Ga", 0.6665, 0.6664, 0.5574], ["Ga", 0.8328, 0.9999, 0.5576], ["Ga", 0.666, 0.1665, 0.5573], ["Ga", 0.8317, 0.5001, 0.5568], ["Ga", 0.9995, 0.8329, 0.5576], ["Ga", 0.0002, 0.3341, 0.5562], ["N", 0.0, 0.5, 0.5429], ["N", 0.1667, 0.8333, 0.5429], ["N", 0.0, 0.0, 0.5429], ["N", 0.1667, 0.3333, 0.5429], ["N", 0.3333, 0.6667, 0.5429], ["N", 0.3333, 0.1667, 0.5429], ["N", 0.5, 0.5, 0.5429], ["N", 0.6667, 0.8333, 0.5429], ["N", 0.5, 0.0, 0.5429], ["N", 0.6667, 0.3333, 0.5429], ["N", 0.8333, 0.6667, 0.5429], ["N", 0.8333, 0.1667, 0.5429], ["Ga", 0.0, 0.5, 0.5001], ["Ga", 0.1667, 0.8333, 0.5001], ["Ga", 0.0, 0.0, 0.5001], ["Ga", 0.1667, 0.3333, 0.5001], ["Ga", 0.3333, 0.6667, 0.5001], ["Ga", 0.3333, 0.1667, 0.5001], ["Ga", 0.5, 0.5, 0.5001], ["Ga", 0.6667, 0.8333, 0.5001], ["Ga", 0.5, 0.0, 0.5001], ["Ga", 0.6667, 0.3333, 0.5001], ["Ga", 0.8333, 0.6667, 0.5001], ["Ga", 0.8333, 0.1667, 0.5001], ["N", 0.1667, 0.6667, 0.4861], ["N", 0.3333, 1.0, 0.4861], ["N", 0.1667, 0.1667, 0.4861], ["N", 0.3333, 0.5, 0.4861], ["N", 0.5, 0.8333, 0.4861], ["N", 0.5, 0.3333, 0.4861], ["N", 0.6667, 0.6667, 0.4861], ["N", 0.8333, 1.0, 0.4861], ["N", 0.6667, 0.1667, 0.4861], ["N", 0.8333, 0.5, 0.4861], ["N", 0.0, 0.8333, 0.4861], ["N", 1.0, 0.3333, 0.4861], ["Ga", 0.1667, 0.6667, 0.4433], ["Ga", 0.3333, 1.0, 0.4433], ["Ga", 0.1667, 0.1667, 0.4433], ["Ga", 0.3333, 0.5, 0.4433], ["Ga", 0.5, 0.8333, 0.4433], ["Ga", 0.5, 0.3333, 0.4433], ["Ga", 0.6667, 0.6667, 0.4433], ["Ga", 0.8333, 1.0, 0.4433], ["Ga", 0.6667, 0.1667, 0.4433], ["Ga", 0.8333, 0.5, 0.4433], ["Ga", 0.0, 0.8333, 0.4433], ["Ga", 1.0, 0.3333, 0.4433], ["N", 0.0, 0.5, 0.4293], ["N", 0.1667, 0.8333, 0.4293], ["N", 0.0, 0.0, 0.4293], ["N", 0.1667, 0.3333, 0.4293], ["N", 0.3333, 0.6667, 0.4293], ["N", 0.3333, 0.1667, 0.4293], ["N", 0.5, 0.5, 0.4293], ["N", 0.6667, 0.8333, 0.4293], ["N", 0.5, 0.0, 0.4293], ["N", 0.6667, 0.3333, 0.4293], ["N", 0.8333, 0.6667, 0.4293], ["N", 0.8333, 0.1667, 0.4293], ["Ga", 0.0, 0.5, 0.3865], ["Ga", 0.1667, 0.8333, 0.3865], ["Ga", 0.0, 0.0, 0.3865], ["Ga", 0.1667, 0.3333, 0.3865], ["Ga", 0.3333, 0.6667, 0.3865], ["Ga", 0.3333, 0.1667, 0.3865], ["Ga", 0.5, 0.5, 0.3865], ["Ga", 0.6667, 0.8333, 0.3865], ["Ga", 0.5, 0.0, 0.3865], ["Ga", 0.6667, 0.3333, 0.3865], ["Ga", 0.8333, 0.6667, 0.3865], ["Ga", 0.8333, 0.1667, 0.3865], ["N", 0.1667, 0.6667, 0.3725], ["N", 0.3333, 1.0, 0.3725], ["N", 0.1667, 0.1667, 0.3725], ["N", 0.3333, 0.5, 0.3725], ["N", 0.5, 0.8333, 0.3725], ["N", 0.5, 0.3333, 0.3725], ["N", 0.6667, 0.6667, 0.3725], ["N", 0.8333, 1.0, 0.3725], ["N", 0.6667, 0.1667, 0.3725], ["N", 0.8333, 0.5, 0.3725], ["N", 0.0, 0.8333, 0.3725], ["N", 1.0, 0.3333, 0.3725], ["H", 0.3333, 1.0, 0.3502], ["H", 0.1667, 0.1667, 0.3502], ["H", 0.3333, 0.5, 0.3502], ["H", 0.5, 0.8333, 0.3502], ["H", 0.6667, 0.6667, 0.3502], ["H", 0.6667, 0.1667, 0.3502], ["H", 0.8333, 0.5, 0.3502], ["H", 0.0, 0.8333, 0.3502], ["H", 1.0, 0.3333, 0.3502], ["Ga", 0.0004, 0.499, 0.999], ["Ga", 0.1655, 0.8268, 0.9993], ["Ga", 0.0071, 0.005, 0.9975], ["Ga", 0.1721, 0.3353, 0.9996], ["Ga", 0.3352, 0.667, 0.0015], ["Ga", 0.3355, 0.1693, 0.0004], ["Ga", 0.5082, 0.4995, 0.0017], ["Ga", 0.671, 0.834, 0.0012], ["Ga", 0.5023, 0.0052, 0.9993], ["Ga", 0.6722, 0.3365, 1.0], ["Ga", 0.8387, 0.6733, 0.0011], ["Ga", 0.8376, 0.1653, 0.9983], ["N", 0.1671, 0.663, 0.0143], ["N", 0.3325, 0.9987, 0.013], ["N", 0.1703, 0.1691, 0.014], ["N", 0.34, 0.5024, 0.014], ["N", 0.5023, 0.8367, 0.0135], ["N", 0.5045, 0.331, 0.0148], ["N", 0.67, 0.668, 0.0152], ["N", 0.8388, 0.0012, 0.0137], ["N", 0.6717, 0.1691, 0.0131], ["N", 0.8369, 0.503, 0.0137], ["N", 0.0073, 0.8395, 0.0139], ["N", 0.0027, 0.3341, 0.013], ["Ga", 0.1661, 0.6661, 0.0568], ["Ga", 0.3329, 0.9996, 0.0562], ["Ga", 0.1665, 0.1665, 0.0565], ["Ga", 0.3339, 0.4999, 0.0568], ["Ga", 0.5004, 0.8342, 0.0566], ["Ga", 0.5006, 0.3326, 0.0571], ["Ga", 0.6672, 0.667, 0.0573], ["Ga", 0.835, 0.0008, 0.0563], ["Ga", 0.6677, 0.167, 0.0562], ["Ga", 0.8339, 0.5004, 0.0565], ["Ga", 0.0015, 0.8353, 0.0564], ["Ga", 0.0002, 0.3334, 0.056], ["N", 0.0, 0.5, 0.0708], ["N", 0.1667, 0.8333, 0.0708], ["N", 0.0, 0.0, 0.0708], ["N", 0.1667, 0.3333, 0.0708], ["N", 0.3333, 0.6667, 0.0708], ["N", 0.3333, 0.1667, 0.0708], ["N", 0.5, 0.5, 0.0708], ["N", 0.6667, 0.8333, 0.0708], ["N", 0.5, 0.0, 0.0708], ["N", 0.6667, 0.3333, 0.0708], ["N", 0.8333, 0.6667, 0.0708], ["N", 0.8333, 0.1667, 0.0708], ["Ga", 0.0, 0.5, 0.1136], ["Ga", 0.1667, 0.8333, 0.1136], ["Ga", 0.0, 0.0, 0.1136], ["Ga", 0.1667, 0.3333, 0.1136], ["Ga", 0.3333, 0.6667, 0.1136], ["Ga", 0.3333, 0.1667, 0.1136], ["Ga", 0.5, 0.5, 0.1136], ["Ga", 0.6667, 0.8333, 0.1136], ["Ga", 0.5, 0.0, 0.1136], ["Ga", 0.6667, 0.3333, 0.1136], ["Ga", 0.8333, 0.6667, 0.1136], ["Ga", 0.8333, 0.1667, 0.1136], ["N", 0.1667, 0.6667, 0.1276], ["N", 0.3333, 1.0, 0.1276], ["N", 0.1667, 0.1667, 0.1276], ["N", 0.3333, 0.5, 0.1276], ["N", 0.5, 0.8333, 0.1276], ["N", 0.5, 0.3333, 0.1276], ["N", 0.6667, 0.6667, 0.1276], ["N", 0.8333, 1.0, 0.1276], ["N", 0.6667, 0.1667, 0.1276], ["N", 0.8333, 0.5, 0.1276], ["N", 0.0, 0.8333, 0.1276], ["N", 1.0, 0.3333, 0.1276], ["Ga", 0.1667, 0.6667, 0.1704], ["Ga", 0.3333, 1.0, 0.1704], ["Ga", 0.1667, 0.1667, 0.1704], ["Ga", 0.3333, 0.5, 0.1704], ["Ga", 0.5, 0.8333, 0.1704], ["Ga", 0.5, 0.3333, 0.1704], ["Ga", 0.6667, 0.6667, 0.1704], ["Ga", 0.8333, 1.0, 0.1704], ["Ga", 0.6667, 0.1667, 0.1704], ["Ga", 0.8333, 0.5, 0.1704], ["Ga", 0.0, 0.8333, 0.1704], ["Ga", 1.0, 0.3333, 0.1704], ["N", 0.0, 0.5, 0.1844], ["N", 0.1667, 0.8333, 0.1844], ["N", 0.0, 0.0, 0.1844], ["N", 0.1667, 0.3333, 0.1844], ["N", 0.3333, 0.6667, 0.1844], ["N", 0.3333, 0.1667, 0.1844], ["N", 0.5, 0.5, 0.1844], ["N", 0.6667, 0.8333, 0.1844], ["N", 0.5, 0.0, 0.1844], ["N", 0.6667, 0.3333, 0.1844], ["N", 0.8333, 0.6667, 0.1844], ["N", 0.8333, 0.1667, 0.1844], ["Ga", 0.0, 0.5, 0.2272], ["Ga", 0.1667, 0.8333, 0.2272], ["Ga", 0.0, 0.0, 0.2272], ["Ga", 0.1667, 0.3333, 0.2272], ["Ga", 0.3333, 0.6667, 0.2272], ["Ga", 0.3333, 0.1667, 0.2272], ["Ga", 0.5, 0.5, 0.2272], ["Ga", 0.6667, 0.8333, 0.2272], ["Ga", 0.5, 0.0, 0.2272], ["Ga", 0.6667, 0.3333, 0.2272], ["Ga", 0.8333, 0.6667, 0.2272], ["Ga", 0.8333, 0.1667, 0.2272], ["N", 0.1667, 0.6667, 0.2412], ["N", 0.3333, 1.0, 0.2412], ["N", 0.1667, 0.1667, 0.2412], ["N", 0.3333, 0.5, 0.2412], ["N", 0.5, 0.8333, 0.2412], ["N", 0.5, 0.3333, 0.2412], ["N", 0.6667, 0.6667, 0.2412], ["N", 0.8333, 1.0, 0.2412], ["N", 0.6667, 0.1667, 0.2412], ["N", 0.8333, 0.5, 0.2412], ["N", 0.0, 0.8333, 0.2412], ["N", 1.0, 0.3333, 0.2412], ["H", 0.3333, 1.0, 0.2635], ["H", 0.1667, 0.1667, 0.2635], ["H", 0.3333, 0.5, 0.2635], ["H", 0.5, 0.8333, 0.2635], ["H", 0.6667, 0.6667, 0.2635], ["H", 0.6667, 0.1667, 0.2635], ["H", 0.8333, 0.5, 0.2635], ["H", 0.0, 0.8333, 0.2635], ["H", 1.0, 0.3333, 0.2635], ["O", 0.4814, 0.3838, 0.8477], ["Dy", 0.6983, 0.186, 0.928], ["Hf", 0.0778, 0.0327, 0.8674], ["O", 0.2125, 0.5281, 0.7112], ["Dy", 0.8428, 0.5531, 0.9306], ["O", 0.1703, 0.7984, 0.9591], ["O", 0.519, 0.4779, 0.962], ["Dy", 0.0196, 0.0771, 0.7954], ["O", 0.2724, 0.6178, 0.6522], ["O", 0.5384, 0.6866, 0.8436], ["O", 0.0305, 0.6196, 0.898], ["O", 0.5274, 0.6422, 0.7183], ["Dy", 0.7274, 0.7244, 0.7519], ["O", 0.5017, 0.0153, 0.9586], ["Hf", 0.1821, 0.7881, 0.8701], ["O", 0.8799, 0.8559, 0.7866], ["O", 0.786, 0.5797, 0.7706], ["Dy", 0.8247, 0.1042, 0.867], ["O", 0.8873, 0.2673, 0.902], ["O", 0.9633, 0.5004, 0.6511], ["O", 0.9353, 0.5113, 0.8228], ["O", 0.6657, 0.8262, 0.9611], ["Dy", 0.397, 0.6851, 0.8049], ["Hf", 0.7272, 0.8128, 0.8215], ["O", 0.3098, 0.8327, 0.7203], ["O", 0.8953, 0.1806, 0.79], ["Hf", 0.652, 0.6687, 0.6815], ["Dy", 0.4787, 0.0075, 0.7429], ["O", 0.5213, 0.9822, 0.6559], ["O", 0.472, 0.149, 0.911], ["O", 0.6979, 0.3862, 0.8988], ["Dy", 0.2287, 0.4253, 0.8646], ["O", 0.1083, 0.749, 0.7825], ["O", 0.3121, 0.8088, 0.9086], ["O", 0.1648, 0.2206, 0.8837], ["O", 0.8211, 0.6651, 0.6571], ["Hf", 0.3456, 0.4957, 0.7341], ["O", 0.3144, 0.3279, 0.7043], ["O", 0.1928, 0.1114, 0.826], ["O", 0.6578, 0.4939, 0.7026], ["O", 0.171, 0.8386, 0.6548], ["Dy", 0.0277, 0.2113, 0.9293], ["O", 0.841, 0.163, 0.9581], ["O", 0.1891, 0.3458, 0.96], ["O", 0.0782, 0.8195, 0.8378], ["O", 0.1472, 0.0401, 0.7101], ["O", 0.3162, 0.0568, 0.7651], ["Dy", 0.8607, 0.2255, 0.741], ["Dy", 0.4846, 0.8289, 0.8691], ["O", 0.0022, 1.0, 0.6555], ["Dy", 0.0146, 0.8377, 0.686], ["O", 0.2681, 0.4417, 0.817], ["Dy", 0.6384, 0.1127, 0.8075], ["Dy", 0.0496, 0.4068, 0.8019], ["O", 0.3331, 0.6647, 0.9597], ["O", 0.6568, 0.9517, 0.8358], ["O", 0.1519, 0.9371, 0.8933], ["Hf", 0.8269, 0.4899, 0.6811], ["Dy", 0.3302, 0.8079, 0.6751], ["O", 0.4459, 0.407, 0.9054], ["Dy", 0.2798, 0.9532, 0.8078], ["Dy", 0.8873, 0.4187, 0.8681], ["O", 0.4764, 0.2069, 0.7161], ["Dy", 0.0782, 0.4194, 0.6747], ["O", 0.6382, 0.9941, 0.9003], ["Dy", 0.6626, 0.3821, 0.7454], ["Dy", 0.7268, 0.0276, 0.6773], ["O", 0.7866, 0.6791, 0.9038], ["Dy", 0.376, 0.3115, 0.8066], ["Hf", 0.1628, 0.6295, 0.9326], ["O", 0.6711, 0.0281, 0.7216], ["O", 0.6001, 0.7413, 0.786], ["Hf", 0.2931, 0.18, 0.7388], ["O", 0.8589, 0.2054, 0.6525], ["O", 0.9822, 0.4349, 0.7594], ["O", 0.3492, 0.1777, 0.9595], ["O", 0.016, 0.0221, 0.9571], ["O", 0.5018, 0.6885, 0.9034], ["O", 0.166, 0.3178, 0.6505], ["Dy", 0.6077, 0.5744, 0.8748], ["O", 0.9979, 0.5097, 0.9579], ["O", 0.6577, 0.8182, 0.6554], ["Hf", 0.4829, 0.3193, 0.679], ["O", 0.665, 0.2043, 0.7639], ["O", 0.7767, 0.6717, 0.8349], ["O", 0.9131, 0.9908, 0.839], ["O", 0.709, 0.2226, 0.8507], ["O", 0.2654, 0.6734, 0.8497], ["Hf", 0.9276, 0.6713, 0.8056], ["Dy", 0.1296, 0.6427, 0.7421], ["O", 0.0122, 0.3287, 0.8491], ["O", 0.9985, 0.2104, 0.7021], ["O", 0.4553, 0.3883, 0.7579], ["O", 0.8123, 0.8022, 0.7075], ["O", 0.6823, 0.3483, 0.9582], ["O", 0.8068, 0.3507, 0.71], ["O", 0.3223, 0.1811, 0.6551], ["O", 0.2837, 0.5778, 0.7662], ["O", 0.9237, 0.0125, 0.8972], ["O", 0.9873, 0.6428, 0.7054], ["Dy", 0.373, 0.5092, 0.9355], ["O", 0.6482, 0.34, 0.6549], ["Hf", 0.1292, 0.1688, 0.68], ["Dy", 0.2847, 0.9862, 0.9332], ["Dy", 0.5099, 0.2109, 0.8634], ["O", 0.8508, 0.6982, 0.9619], ["O", 0.4753, 0.1709, 0.815], ["O", 0.18, 0.23, 0.7654], ["Hf", 0.5082, 0.3207, 0.935], ["Dy", 0.8361, 0.8503, 0.9333], ["O", 0.1892, 0.4851, 0.9099], ["Dy", 0.5152, 0.8482, 0.9367], ["O", 0.5094, 0.4988, 0.6558], ["O", 0.4479, 0.9119, 0.7895], ["O", 0.3683, 0.9534, 0.8551]]}, "definitions": "The barrier for holes is the channel's valence edge less the insulator's, and that for electrons is the insulator's conduction edge less the channel's. By our own rule, the glass's valence edge passes over one filled level for every 20 anions, which in oxides usually puts it 0.2 to 0.7 eV under the highest, and with nitrogen can put it further. Its conduction edge passes over up to as many empty levels that are spread over fewer than ten atoms.", "run_times": ["r²SCAN and HSE06 on the channel's crystal in our DFT code (4 atoms): 11 s on 16 vCPUs (Intel Xeon).", "melt, quench and vibrations of the glass with PET-MAD, 6 runs (98 atoms): 1,525 to 2,389 s each on 4 vCPUs (AMD EPYC).", "r²SCAN relaxation of the glass in our DFT code, 6 runs (98 atoms): 122 to 829 s each on 16 vCPUs (AMD EPYC).", "levels of the glass in our DFT code, once with HSE06 and twice with dielectric-dependent PBE0, 6 runs (98 atoms): 315 to 816 s each on 16 vCPUs (AMD EPYC, Intel Xeon).", "melt and quench of the insulator on the channel with PET-MAD, 10 runs (283 atoms): 979 to 1,652 s each on 16 vCPUs (AMD EPYC, Intel Xeon).", "r²SCAN relaxation of the stack in our DFT code, 10 runs (373 atoms): 483 to 778 s each on 16 vCPUs (Intel Xeon)."]}